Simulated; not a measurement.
{"material": "β-Al₀.₂₅Ga₁.₇₅O₃/β-Ga₂O₃ on β-Al₀.₂₅Ga₁.₇₅O₃(010)", "family": "junctions of β-Ga₂O₃'s alloys", "design": {"substrate": "beta-Al0.25Ga1.75O3", "face": "010", "first": "beta-Al0.25Ga1.75O3", "second": "beta-Ga2O3"}, "junction": "β-Al₀.₂₅Ga₁.₇₅O₃/β-Ga₂O₃ on β-Al₀.₂₅Ga₁.₇₅O₃(010)", "structure": "β-gallia", "substrate": "β-Al₀.₂₅Ga₁.₇₅O₃", "face": "(010)", "method": {"program": "dft", "version": "0.2.0 for most permittivities and relaxations of superlattices", "settings": "PAW at 520 eV. Each layer is relaxed in r²SCAN as a strained bulk crystal. Its band edges are those of a dielectric-dependent hybrid, which is PBE0 with its share of exact exchange set once to the inverse of the layer's electronic permittivity in r²SCAN. r²SCAN adds the shifts from a finer k-mesh and from spin–orbit coupling. The potentials at the atoms of an r²SCAN superlattice line up the two layers, whose middles are held while the interfaces relax, and the barriers are the mean of its two interfaces'."}, "check_against_measurements": {"summary": "The barrier for electrons was compared with 10 measured junctions of β-(Al,Ga)₂O₃ on β-Ga₂O₃ (Bhuiyan et al., 2020, 2021 and 2023; Wakabayashi et al., 2018), each a valence offset from photoemission plus measured gaps, with up to 52% Al, which was rounded to eighths. Its mean error was 0.07 eV in a value and 0.12 eV in a change between two junctions, but nine of the ten come from one laboratory and are uncertain by 0.15 to 0.2 eV, and four are on (100), which isn't offered here since its calculated value depends by up to 0.2 eV on where the alloy's cell is cut. The barrier for holes, on which the type of alignment rests, failed its check, and the face's effect, alloys with In or more Al, other substrates and the gaps are unchecked.", "properties": {"barrier for electrons": {"bar": "met", "least_change_taken_as_resolved": "0.2 eV"}}, "failed": {"barrier for holes": "an error in a change of 0.133 eV, against a bar of 0.06 and 0.125 for predicting no change"}}, "warnings": "An alloy is one small ordered cell, the interfaces are undoped, and the atoms don't vibrate. Whether a layer could be grown, or would relax its strain, separate or take another structure, is untested.", "definitions": "The barrier for electrons is the second layer's conduction edge less the first's, and that for holes is the first's valence edge less the second's. Of the four methods, the last is the result, and the only one that the check against measurements speaks of. The substrate only sets the lattice in the plane. Strain is positive under tension, against a lattice that in an alloy is interpolated linearly between calculated ones.", "barriers_from_the_first_layer_into_the_second_eV": {"r²SCAN": {"electrons": -0.217, "holes": 0.083}, "HSE06": {"electrons": -0.205, "holes": 0.079}, "dielectric-dependent hybrid": {"electrons": -0.234, "holes": 0.031}, "that hybrid with spin–orbit coupling": {"electrons": -0.234, "holes": 0.03}}, "calculated_alignment": "between straddling and staggered, as one barrier is under 0.1 eV", "layers": [{"material": "β-Al₀.₂₅Ga₁.₇₅O₃", "is_an_ordered_model_of_an_alloy": true, "strains_along_the_cell_vectors_in_the_plane_percent": [0.0, 0.0], "principal_strains_in_the_plane_percent": [0.0, 0.0], "strain_along_the_growth_percent": -0.18, "mean_bonds_A": {"Al–O": 1.942, "Ga–O": 1.993, "Ga–O in tetrahedra": 1.843}, "electronic_permittivity_r2scan": 3.66, "share_of_exact_exchange": 0.273, "orbitals_of_the_edges_r2scan": {"valence": {"O 2p": 0.985, "Ga 4p": 0.005, "Ga 3d": 0.006}, "conduction": {"O 2s": 0.314, "O 2p": 0.026, "Al 3s": 0.039, "Ga 4s": 0.607, "Ga 4p": 0.013}}, "gap_eV": {"r²SCAN": 3.211, "HSE06": 4.351, "dielectric-dependent hybrid": 5.309, "that hybrid with spin–orbit coupling": 5.31}, "structure_before_relaxing_A": {"symbols": ["O", "O", "O", "O", "O", "O", "O", "O", "O", "O", "O", "O", "Al", "Ga", "Ga", "Ga", "Ga", "Ga", "Ga", "Ga"], "cell": [[5.785, 0.0, 0.0], [-2.9179, 11.843862, 0.0], [0.0, 0.0, 3.023]], "positions": [[0.154896, 1.954237, 0.0], [2.752158, 2.048988, 0.0], [0.039466, 5.874555, 0.0], [2.827633, 5.969306, 0.0], [0.114941, 9.794874, 0.0], [2.712203, 9.889625, 0.0], [4.286583, 0.047375, 1.5115], [1.573892, 3.872943, 1.5115], [4.171153, 3.967694, 1.5115], [-1.304054, 7.876168, 1.5115], [1.293208, 7.970919, 1.5115], [-1.419484, 11.796486, 1.5115], [2.976424, 4.026913, 0.0], [-0.109324, 7.816949, 0.0], [1.349626, 1.895018, 1.5115], [1.517474, 9.948844, 1.5115], [4.336464, 1.065948, 0.0], [-1.469364, 10.777914, 0.0], [-0.010414, 4.855983, 1.5115], [2.877514, 6.987878, 1.5115]]}, "structure_after_relaxing_A": {"symbols": ["O", "O", "O", "O", "O", "O", "O", "O", "O", "O", "O", "O", "Al", "Ga", "Ga", "Ga", "Ga", "Ga", "Ga", "Ga"], "cell": [[5.785, 0.0, 0.0], [-2.9179, 11.843862, 0.0], [0.0, 0.0, 3.017484]], "positions": [[0.157082, 1.990999, 0.0], [2.77587, 2.116999, 0.0], [0.026928, 5.853687, 0.0], [2.831387, 5.894978, 0.0], [0.114387, 9.785463, 0.0], [2.722528, 9.902598, 0.0], [4.29579, 0.057468, 1.508742], [1.608932, 3.893944, 1.508742], [4.114843, 3.992403, 1.508742], [-1.323788, 7.848258, 1.508742], [1.297678, 7.954128, 1.508742], [-1.413045, 11.827394, 1.508742], [2.962351, 4.040322, 0.0], [-0.109235, 7.778723, 0.0], [1.374997, 1.91109, 1.508742], [1.513877, 9.958215, 1.508742], [4.33982, 1.100389, 0.0], [-1.459147, 10.781283, 0.0], [-0.02691, 4.808947, 1.508742], [2.86665, 6.941329, 1.508742]]}}, {"material": "β-Ga₂O₃", "is_an_ordered_model_of_an_alloy": false, "strains_along_the_cell_vectors_in_the_plane_percent": [-0.41, -0.46], "principal_strains_in_the_plane_percent": [-0.48, -0.41], "strain_along_the_growth_percent": 0.27, "mean_bonds_A": {"Ga–O": 1.994, "Ga–O in tetrahedra": 1.841}, "electronic_permittivity_r2scan": 3.76, "share_of_exact_exchange": 0.266, "orbitals_of_the_edges_r2scan": {"valence": {"O 2p": 0.986, "Ga 4p": 0.005, "Ga 3d": 0.007}, "conduction": {"O 2s": 0.32, "O 2p": 0.01, "Ga 4s": 0.66, "Ga 4p": 0.01}}, "gap_eV": {"r²SCAN": 3.076, "HSE06": 4.225, "dielectric-dependent hybrid": 5.106, "that hybrid with spin–orbit coupling": 5.107}, "structure_before_relaxing_A": {"symbols": ["O", "O", "O", "O", "O", "O", "O", "O", "O", "O", "O", "O", "Ga", "Ga", "Ga", "Ga", "Ga", "Ga", "Ga", "Ga"], "cell": [[5.785, 0.0, 0.0], [-2.9179, 11.843862, 0.0], [0.0, 0.0, 3.047079]], "positions": [[0.154896, 1.954237, 0.0], [2.752158, 2.048988, 0.0], [0.039466, 5.874555, 0.0], [2.827633, 5.969306, 0.0], [0.114941, 9.794874, 0.0], [2.712203, 9.889625, 0.0], [4.286583, 0.047375, 1.523539], [1.573892, 3.872943, 1.523539], [4.171153, 3.967694, 1.523539], [-1.304054, 7.876168, 1.523539], [1.293208, 7.970919, 1.523539], [-1.419484, 11.796486, 1.523539], [2.976424, 4.026913, 0.0], [-0.109324, 7.816949, 0.0], [1.349626, 1.895018, 1.523539], [1.517474, 9.948844, 1.523539], [4.336464, 1.065948, 0.0], [-1.469364, 10.777914, 0.0], [-0.010414, 4.855983, 1.523539], [2.877514, 6.987878, 1.523539]]}, "structure_after_relaxing_A": {"symbols": ["O", "O", "O", "O", "O", "O", "O", "O", "O", "O", "O", "O", "Ga", "Ga", "Ga", "Ga", "Ga", "Ga", "Ga", "Ga"], "cell": [[5.785, 0.0, 0.0], [-2.9179, 11.843862, 0.0], [0.0, 0.0, 3.047164]], "positions": [[0.150551, 1.952329, -0.0], [2.751075, 2.05019, -0.0], [0.031508, 5.878118, -0.0], [2.835592, 5.965744, -0.0], [0.116024, 9.793672, -0.0], [2.716549, 9.891533, -0.0], [4.294542, 0.043813, 1.523582], [1.574974, 3.871741, 1.523582], [4.175499, 3.969602, 1.523582], [-1.3084, 7.87426, 1.523582], [1.292125, 7.972121, 1.523582], [-1.427442, 11.800049, 1.523582], [2.973762, 4.039016, -0.0], [-0.106662, 7.804845, 0.0], [1.352288, 1.882915, 1.523582], [1.514812, 9.960947, 1.523582], [4.333182, 1.069778, -0.0], [-1.466082, 10.774084, 0.0], [-0.007132, 4.852153, 1.523582], [2.874232, 6.991709, 1.523582]]}}], "superlattice": {"thicknesses_A": {"β-Al₀.₂₅Ga₁.₇₅O₃": 10.6, "β-Ga₂O₃": 10.7}, "atoms_held": [2, 5, 9, 12, 16, 19, 22, 25, 29, 32, 36, 39, 44, 47, 50, 53, 58, 61, 64, 67, 71, 74, 78, 81, 85, 88, 93, 96, 100, 103, 107, 110, 113, 116, 121, 124, 127, 130, 135, 138], "structure_before_relaxing_A": {"symbols": ["O", "O", "O", "O", "O", "O", "O", "O", "O", "O", "O", "O", "O", "O", "O", "O", "O", "O", "O", "O", "O", "O", "O", "O", "O", "O", "O", "O", "O", "O", "O", "O", "O", "O", "O", "O", "O", "O", "O", "O", "O", "O", "Al", "Al", "Al", "Al", "Ga", "Ga", "Ga", "Ga", "Ga", "Ga", "Ga", "Ga", "Ga", "Ga", "Ga", "Ga", "Ga", "Ga", "Ga", "Ga", "Ga", "Ga", "Ga", "Ga", "Ga", "Ga", "Ga", "Ga", "O", "O", "O", "O", "O", "O", "O", "O", "O", "O", "O", "O", "O", "O", "O", "O", "O", "O", "O", "O", "O", "O", "O", "O", "O", "O", "O", "O", "O", "O", "O", "O", "O", "O", "O", "O", "O", "O", "O", "O", "O", "O", "Ga", "Ga", "Ga", "Ga", "Ga", "Ga", "Ga", "Ga", "Ga", "Ga", "Ga", "Ga", "Ga", "Ga", "Ga", "Ga", "Ga", "Ga", "Ga", "Ga", "Ga", "Ga", "Ga", "Ga", "Ga", "Ga", "Ga", "Ga"], "cell": [[5.785, 0.0, 0.0], [-2.9179, 11.843862, 0.0], [0.0, 0.0, 21.226268]], "positions": [[0.157082, 1.990999, 0.0], [0.157082, 1.990999, 3.017484], [0.157082, 1.990999, 6.034968], [0.157082, 1.990999, 9.052452], [2.77587, 2.116999, 3.017484], [2.77587, 2.116999, 6.034968], [2.77587, 2.116999, 9.052452], [0.026928, 5.853687, 0.0], [0.026928, 5.853687, 3.017484], [0.026928, 5.853687, 6.034968], [0.026928, 5.853687, 9.052452], [2.831387, 5.894978, 3.017484], [2.831387, 5.894978, 6.034968], [2.831387, 5.894978, 9.052452], [0.114387, 9.785463, 0.0], [0.114387, 9.785463, 3.017484], [0.114387, 9.785463, 6.034968], [0.114387, 9.785463, 9.052452], [2.722528, 9.902598, 3.017484], [2.722528, 9.902598, 6.034968], [2.722528, 9.902598, 9.052452], [4.29579, 0.057468, 1.508742], [4.29579, 0.057468, 4.526226], [4.29579, 0.057468, 7.54371], [1.608932, 3.893944, 1.508742], [1.608932, 3.893944, 4.526226], [1.608932, 3.893944, 7.54371], [1.608932, 3.893944, 10.561194], [4.114843, 3.992403, 1.508742], [4.114843, 3.992403, 4.526226], [4.114843, 3.992403, 7.54371], [-1.323788, 7.848258, 1.508742], [-1.323788, 7.848258, 4.526226], [-1.323788, 7.848258, 7.54371], [-1.323788, 7.848258, 10.561194], [1.297678, 7.954128, 1.508742], [1.297678, 7.954128, 4.526226], [1.297678, 7.954128, 7.54371], [-1.413045, 11.827394, 1.508742], [-1.413045, 11.827394, 4.526226], [-1.413045, 11.827394, 7.54371], [-1.413045, 11.827394, 10.561194], [2.962351, 4.040322, 0.0], [2.962351, 4.040322, 3.017484], [2.962351, 4.040322, 6.034968], [2.962351, 4.040322, 9.052452], [-0.109235, 7.778723, 3.017484], [-0.109235, 7.778723, 6.034968], [-0.109235, 7.778723, 9.052452], [1.374997, 1.91109, 1.508742], [1.374997, 1.91109, 4.526226], [1.374997, 1.91109, 7.54371], [1.513877, 9.958215, 1.508742], [1.513877, 9.958215, 4.526226], [1.513877, 9.958215, 7.54371], [1.513877, 9.958215, 10.561194], [4.33982, 1.100389, 0.0], [4.33982, 1.100389, 3.017484], [4.33982, 1.100389, 6.034968], [4.33982, 1.100389, 9.052452], [-1.459147, 10.781283, 3.017484], [-1.459147, 10.781283, 6.034968], [-1.459147, 10.781283, 9.052452], [-0.02691, 4.808947, 1.508742], [-0.02691, 4.808947, 4.526226], [-0.02691, 4.808947, 7.54371], [2.86665, 6.941329, 1.508742], [2.86665, 6.941329, 4.526226], [2.86665, 6.941329, 7.54371], [2.86665, 6.941329, 10.561194], [0.150551, 1.952329, 12.084776], [0.150551, 1.952329, 15.13194], [0.150551, 1.952329, 18.179104], [2.751075, 2.05019, 12.084776], [2.751075, 2.05019, 15.13194], [2.751075, 2.05019, 18.179104], [2.751075, 2.05019, 0.0], [0.031508, 5.878118, 12.084776], [0.031508, 5.878118, 15.13194], [0.031508, 5.878118, 18.179104], [2.835592, 5.965744, 12.084776], [2.835592, 5.965744, 15.13194], [2.835592, 5.965744, 18.179104], [2.835592, 5.965744, 0.0], [0.116024, 9.793672, 12.084776], [0.116024, 9.793672, 15.13194], [0.116024, 9.793672, 18.179104], [2.716549, 9.891533, 12.084776], [2.716549, 9.891533, 15.13194], [2.716549, 9.891533, 18.179104], [2.716549, 9.891533, 0.0], [4.294542, 0.043813, 10.561194], [4.294542, 0.043813, 13.608358], [4.294542, 0.043813, 16.655522], [4.294542, 0.043813, 19.702686], [1.574974, 3.871741, 13.608358], [1.574974, 3.871741, 16.655522], [1.574974, 3.871741, 19.702686], [4.175499, 3.969602, 10.561194], [4.175499, 3.969602, 13.608358], [4.175499, 3.969602, 16.655522], [4.175499, 3.969602, 19.702686], [-1.3084, 7.87426, 13.608358], [-1.3084, 7.87426, 16.655522], [-1.3084, 7.87426, 19.702686], [1.292125, 7.972121, 10.561194], [1.292125, 7.972121, 13.608358], [1.292125, 7.972121, 16.655522], [1.292125, 7.972121, 19.702686], [-1.427442, 11.800049, 13.608358], [-1.427442, 11.800049, 16.655522], [-1.427442, 11.800049, 19.702686], [2.973762, 4.039016, 12.084776], [2.973762, 4.039016, 15.13194], [2.973762, 4.039016, 18.179104], [-0.106662, 7.804845, 12.084776], [-0.106662, 7.804845, 15.13194], [-0.106662, 7.804845, 18.179104], [-0.106662, 7.804845, 0.0], [1.352288, 1.882915, 10.561194], [1.352288, 1.882915, 13.608358], [1.352288, 1.882915, 16.655522], [1.352288, 1.882915, 19.702686], [1.514812, 9.960947, 13.608358], [1.514812, 9.960947, 16.655522], [1.514812, 9.960947, 19.702686], [4.333182, 1.069778, 12.084776], [4.333182, 1.069778, 15.13194], [4.333182, 1.069778, 18.179104], [-1.466082, 10.774084, 12.084776], [-1.466082, 10.774084, 15.13194], [-1.466082, 10.774084, 18.179104], [-1.466082, 10.774084, 0.0], [-0.007132, 4.852153, 10.561194], [-0.007132, 4.852153, 13.608358], [-0.007132, 4.852153, 16.655522], [-0.007132, 4.852153, 19.702686], [2.874232, 6.991709, 13.608358], [2.874232, 6.991709, 16.655522], [2.874232, 6.991709, 19.702686]]}, "structure_after_relaxing_A": {"symbols": ["O", "O", "O", "O", "O", "O", "O", "O", "O", "O", "O", "O", "O", "O", "O", "O", "O", "O", "O", "O", "O", "O", "O", "O", "O", "O", "O", "O", "O", "O", "O", "O", "O", "O", "O", "O", "O", "O", "O", "O", "O", "O", "Al", "Al", "Al", "Al", "Ga", "Ga", "Ga", "Ga", "Ga", "Ga", "Ga", "Ga", "Ga", "Ga", "Ga", "Ga", "Ga", "Ga", "Ga", "Ga", "Ga", "Ga", "Ga", "Ga", "Ga", "Ga", "Ga", "Ga", "O", "O", "O", "O", "O", "O", "O", "O", "O", "O", "O", "O", "O", "O", "O", "O", "O", "O", "O", "O", "O", "O", "O", "O", "O", "O", "O", "O", "O", "O", "O", "O", "O", "O", "O", "O", "O", "O", "O", "O", "O", "O", "Ga", "Ga", "Ga", "Ga", "Ga", "Ga", "Ga", "Ga", "Ga", "Ga", "Ga", "Ga", "Ga", "Ga", "Ga", "Ga", "Ga", "Ga", "Ga", "Ga", "Ga", "Ga", "Ga", "Ga", "Ga", "Ga", "Ga", "Ga"], "cell": [[5.785, 0.0, 0.0], [-2.9179, 11.843862, 0.0], [0.0, 0.0, 21.226268]], "positions": [[0.158791, 1.964627, -0.008786], [0.158926, 1.984518, 3.012934], [0.157082, 1.990999, 6.034968], [0.15832, 1.97075, 9.053718], [2.775965, 2.117488, 3.013488], [2.77587, 2.116999, 6.034968], [2.773638, 2.109648, 9.050299], [0.030517, 5.8698, -0.0022], [0.02739, 5.854752, 3.01641], [0.026928, 5.853687, 6.034968], [0.032406, 5.868489, 9.048116], [2.828938, 5.896855, 3.014276], [2.831387, 5.894978, 6.034968], [2.832261, 5.901632, 9.059067], [0.113607, 9.787576, -0.008994], [0.113912, 9.784724, 3.016159], [0.114387, 9.785463, 6.034968], [0.114787, 9.788743, 9.054853], [2.72074, 9.90497, 3.014623], [2.722528, 9.902598, 6.034968], [2.720515, 9.899838, 9.058841], [4.292396, 0.054591, 1.502039], [4.29579, 0.057468, 4.526226], [4.294977, 0.056319, 7.544324], [1.603995, 3.893211, 1.503956], [1.608932, 3.893944, 4.526226], [1.60719, 3.893926, 7.54324], [1.592007, 3.881792, 10.521004], [4.111461, 4.000738, 1.510586], [4.114843, 3.992403, 4.526226], [4.113936, 3.996794, 7.53796], [-1.324692, 7.850148, 1.504185], [-1.323788, 7.848258, 4.526226], [-1.324431, 7.851369, 7.544343], [-1.316203, 7.85939, 10.567947], [1.29801, 7.957905, 1.504155], [1.297678, 7.954128, 4.526226], [1.298623, 7.957557, 7.544156], [-1.412345, 11.819502, 1.501449], [-1.413045, 11.827394, 4.526226], [-1.413181, 11.821819, 7.546609], [-1.418153, 11.813879, 10.573905], [2.954829, 4.03995, 0.010567], [2.961334, 4.040701, 3.01974], [2.962351, 4.040322, 6.034968], [2.955338, 4.038264, 9.035567], [-0.110235, 7.781049, 3.014954], [-0.109235, 7.778723, 6.034968], [-0.108162, 7.790056, 9.052807], [1.373926, 1.902661, 1.501063], [1.374997, 1.91109, 4.526226], [1.374901, 1.904049, 7.545707], [1.514924, 9.958885, 1.502783], [1.513877, 9.958215, 4.526226], [1.514785, 9.960132, 7.54508], [1.514284, 9.959197, 10.571413], [4.333757, 1.091924, -0.012989], [4.338769, 1.096572, 3.01303], [4.33982, 1.100389, 6.034968], [4.334829, 1.094332, 9.058173], [-1.459179, 10.780661, 3.015349], [-1.459147, 10.781283, 6.034968], [-1.461565, 10.778765, 9.058207], [-0.029182, 4.816543, 1.503386], [-0.02691, 4.808947, 4.526226], [-0.027879, 4.812993, 7.545318], [2.865862, 6.94237, 1.503298], [2.86665, 6.941329, 4.526226], [2.866573, 6.942998, 7.544042], [2.87017, 6.964482, 10.558971], [0.15026, 1.970218, 12.086746], [0.150551, 1.952329, 15.13194], [0.149883, 1.966004, 18.180527], [2.754658, 2.05764, 12.084733], [2.751075, 2.05019, 15.13194], [2.754117, 2.058163, 18.18146], [2.773288, 2.109224, -0.004798], [0.025677, 5.862478, 12.081009], [0.031508, 5.878118, 15.13194], [0.023929, 5.863747, 18.18699], [2.834011, 5.958393, 12.092909], [2.835592, 5.965744, 15.13194], [2.832823, 5.9598, 18.173967], [2.830706, 5.903966, -0.014525], [0.11531, 9.789729, 12.08648], [0.116024, 9.793672, 15.13194], [0.11514, 9.789297, 18.180852], [2.718141, 9.897111, 12.090929], [2.716549, 9.891533, 15.13194], [2.716581, 9.897577, 18.177032], [2.718917, 9.89929, -0.013797], [4.295628, 0.05044, 10.569304], [4.295178, 0.044489, 13.60944], [4.294542, 0.043813, 16.655522], [4.292079, 0.049977, 19.699954], [1.57731, 3.871425, 13.607223], [1.574974, 3.871741, 16.655522], [1.588271, 3.880815, 19.748134], [4.14457, 3.982808, 10.506506], [4.175765, 3.965229, 13.603697], [4.175499, 3.969602, 16.655522], [4.142238, 3.984467, 19.76161], [-1.307026, 7.871269, 13.60867], [-1.3084, 7.87426, 16.655522], [-1.315519, 7.859628, 19.701157], [1.29547, 7.963289, 10.567929], [1.292065, 7.969958, 13.60824], [1.292125, 7.972121, 16.655522], [1.294725, 7.963309, 19.700447], [-1.426138, 11.80524, 13.611456], [-1.427442, 11.800049, 16.655522], [-1.418425, 11.812248, 19.696358], [2.983064, 4.039699, 12.067724], [2.973762, 4.039016, 15.13194], [2.982233, 4.040771, 18.195093], [-0.107387, 7.792662, 12.084511], [-0.106662, 7.804845, 15.13194], [-0.108614, 7.794817, 18.182188], [-0.109267, 7.791411, -0.005808], [1.362318, 1.897018, 10.570421], [1.354069, 1.889814, 13.610404], [1.352288, 1.882915, 16.655522], [1.361127, 1.896699, 19.699466], [1.513921, 9.959493, 13.609969], [1.514812, 9.960947, 16.655522], [1.513677, 9.959153, 19.697405], [4.337891, 1.075046, 12.090454], [4.333182, 1.069778, 15.13194], [4.336504, 1.072557, 18.176655], [-1.462834, 10.776867, 12.090753], [-1.466082, 10.774084, 15.13194], [-1.463425, 10.775108, 18.179224], [-1.462702, 10.778864, -0.012231], [-0.01676, 4.829596, 10.558751], [-0.006355, 4.847427, 13.610473], [-0.007132, 4.852153, 16.655522], [-0.018443, 4.832375, 19.711526], [2.874805, 6.990148, 13.609467], [2.874232, 6.991709, 16.655522], [2.870064, 6.966006, 19.709948]]}}, "run_times": ["r²SCAN relaxation of a strained layer in the DFT code, 2 runs (20 atoms): 21 to 49 s each on 16 vCPUs (AMD EPYC).", "r²SCAN bands and permittivity of a strained layer in the DFT code, 2 runs (20 atoms): 116 to 200 s each on 16 vCPUs (Intel Xeon).", "r²SCAN, HSE06, dielectric-dependent hybrid and spin–orbit levels of a strained layer in the DFT code, 2 runs (20 atoms): 137 to 144 s each on 16 vCPUs (AMD EPYC, Intel Xeon).", "r²SCAN relaxation of the superlattice (140 atoms): 334 s on 16 vCPUs (Intel Xeon)."]}